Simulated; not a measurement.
{"material": "monolayer ZrSe₂ on Al(100)", "family": "contacts to monolayer semiconductors", "design": {"channel": "ZrSe2", "contact": "Al", "face": "(100)"}, "system": "monolayer ZrSe₂ on Al(100)", "channel": "ZrSe₂", "contact": "Al", "contact_structure": "fcc", "contact_face": "(100)", "method": "One unstrained sheet on a slab of the contact, relaxed in r²SCAN+rVV10 by our DFT code, with 0.1 eV of Gaussian smearing, from a structure that the learned potential PET-MAD had chosen and relaxed. The free sheet's HSE06 band edges, with spin–orbit shifts from r²SCAN in VASP, are placed by the electrostatic potential at the sheet's innermost atoms. The values are the cells' weighted mean.", "check_against_measurements": {"summary": "Against published spectra of 18 monolayers on clean conductors (such as those of Bruix et al.), hole barriers were 0.20 eV off (root mean square, and 0.64 at worst), and the change from one channel to another 0.13 eV off, while three monolayer transistors' electron barriers (Xing et al. and Liu et al.) were 0.16 to 0.63 eV under the calculated ones. The change from one contact to another is much less sure: in those spectra it was 0.23 eV off, no better than predicting no change (0.20), and in devices, mostly of thicker flakes that were calculated as one sheet, it was 0.34 eV off against 0.42, a gain that rests on one laboratory's series, with only 5 of 14 large calculated changes measured at half their size or more. One more measured contact gave no result, as its relaxation didn't settle. A later comparison, with one spectrum each of MoSSe, WSSe, PtTe₂, phosphorene, arsenene and PbI₂ (such as that of Sakano et al.), was worse: their hole barriers were 0.38 eV off (0.73 for phosphorene), and a change of channel 0.41 eV, against 0.73 for predicting none. Beyond those, only the dichalcogenides of Mo and W, PtSe₂, InSe and GaSe were compared. The other properties, the metallic compounds and most of the other contacts weren't.", "properties": {"electron barrier": {"bar": "missed, with an error of 0.23 eV in a change of contact in spectra, against 0.20 for predicting no change, though it met the bar in devices and, over all the spectra, for a change of channel", "least_change_taken_as_resolved": "0.45 eV"}, "hole barrier": {"bar": "missed, with an error of 0.23 eV in a change of contact in spectra, against 0.20 for predicting no change, though it met the bar in devices and, over all the spectra, for a change of channel", "least_change_taken_as_resolved": "0.45 eV"}}, "failed": {"a barrier's change between two contacts, against spectra": "an error in a change of 0.23 eV, against a bar of 0.40 and 0.20 for predicting no change, though it beat that against devices"}}, "limits": "This is an ideal, clean and static contact to an undoped sheet, unlike a metal that is evaporated straight onto one. The free sheet's edges are moved rigidly, which leaves out the contact's screening of the gap and the mixing of their states. Barriers read from transistors can be far lower. Only pure Fe, Co and Ni have spin, and no charge density wave is looked for, though a contact's free top layer can relax into one. The sheet can shift one thin slab's work function by up to about 0.3 eV.", "caution": "Some of these results are doubtful; see the notes after them.", "definitions": "The electron barrier is the sheet's conduction edge less the Fermi level, and the hole barrier the Fermi level less its valence edge. The spacing is between the two facing planes of atoms. The work of separation parts the two without letting either relax.", "free_sheet": {"structure": "1T", "lattice_A": [3.792, 3.792], "ionisation_energy_eV": 6.015, "electron_affinity_eV": 4.972}, "values": {"electron_barrier_eV": 0.261, "hole_barrier_eV": 0.782, "work_function_of_slab_underside_eV": 4.406, "vacuum_level_change_on_adding_sheet_eV": 0.692, "rigid_work_of_separation_J_per_m2": 0.498, "spacing_between_outer_planes_A": 2.804}, "cells": [{"contact_thickness": "5 planes", "contact_strains": [0.0052, -0.0163], "area_A2": 149.46, "weight": 0.5, "values": {"electron_barrier_eV": 0.271, "hole_barrier_eV": 0.771, "work_function_of_slab_underside_eV": 4.446, "vacuum_level_change_on_adding_sheet_eV": 0.667, "rigid_work_of_separation_J_per_m2": 0.492, "spacing_between_outer_planes_A": 2.812}, "largest_force_eV_per_A": 0.033, "structure_from_learned_potential": {"cell_A": [[-1.896, 9.853, 0.0], [-15.169, 0.0, 0.0], [0.0, 0.0, 28.03]], "symbols": ["Zr", "Se", "Se", "Zr", "Se", "Se", "Zr", "Se", "Se", "Zr", "Se", "Se", "Zr", "Se", "Se", "Zr", "Se", "Se", "Zr", "Se", "Se", "Zr", "Se", "Se", "Zr", "Se", "Se", "Zr", "Se", "Se", "Zr", "Se", "Se", "Zr", "Se", "Se", "Al", "Al", "Al", "Al", "Al", "Al", "Al", "Al", "Al", "Al", "Al", "Al", "Al", "Al", "Al", "Al", "Al", "Al", "Al", "Al", "Al", "Al", "Al", "Al", "Al", "Al", "Al", "Al", "Al", "Al", "Al", "Al", "Al", "Al", "Al", "Al", "Al", "Al", "Al", "Al", "Al", "Al", "Al", "Al", "Al", "Al", "Al", "Al", "Al", "Al", "Al", "Al", "Al", "Al", "Al", "Al", "Al", "Al", "Al", "Al", "Al", "Al", "Al", "Al", "Al", "Al", "Al", "Al", "Al", "Al", "Al", "Al", "Al", "Al", "Al", "Al", "Al", "Al", "Al", "Al", "Al", "Al", "Al", "Al", "Al", "Al", "Al", "Al", "Al", "Al", "Al", "Al", "Al", "Al", "Al"], "positions_A": [[-18.41, 6.099, 19.402], [-18.398, 8.29, 20.941], [-16.502, 7.141, 17.742], [-20.312, 9.392, 19.405], [-20.293, 11.578, 20.954], [-18.413, 10.463, 17.73], [-22.204, 12.665, 19.411], [-22.18, 14.852, 20.97], [-20.316, 13.775, 17.752], [-14.605, 6.05, 19.399], [-14.642, 8.237, 20.969], [-12.663, 7.18, 17.815], [-16.5, 9.344, 19.375], [-16.531, 11.525, 20.956], [-14.55, 10.437, 17.794], [-18.404, 12.642, 19.387], [-18.407, 14.835, 20.94], [-16.469, 13.694, 17.778], [-10.817, 6.093, 19.493], [-10.802, 8.282, 21.03], [-8.939, 7.181, 17.839], [-12.725, 9.355, 19.486], [-12.711, 11.554, 21.021], [-10.82, 10.469, 17.87], [-14.616, 12.616, 19.456], [-14.63, 14.824, 20.993], [-12.694, 13.753, 17.854], [-7.021, 6.092, 19.44], [-7.0, 8.281, 20.994], [-5.16, 7.21, 17.776], [-8.901, 9.385, 19.47], [-8.893, 11.571, 21.015], [-7.064, 10.476, 17.774], [-10.8, 12.673, 19.487], [-10.795, 14.856, 21.028], [-8.952, 13.75, 17.792], [-8.88, 0.518, 15.242], [-11.503, 1.562, 15.129], [-14.084, 2.617, 15.194], [0.013, 0.018, 15.169], [-2.593, 1.032, 15.176], [-5.156, 2.056, 15.164], [-7.761, 3.112, 15.178], [-10.378, 4.146, 15.234], [-12.991, 5.194, 15.102], [-15.551, 6.235, 15.2], [-1.498, 3.643, 15.126], [-4.098, 4.668, 15.21], [-6.664, 5.69, 15.121], [-9.276, 6.747, 15.221], [-11.9, 7.778, 15.193], [-14.497, 8.834, 15.138], [-2.982, 7.264, 15.127], [-5.574, 8.277, 15.21], [-8.156, 9.332, 15.127], [-10.03, 8.556, 13.145], [-12.624, 9.593, 13.145], [-13.323, 0.778, 13.145], [-16.317, 8.038, 13.145], [-3.742, 9.075, 13.145], [-4.441, 0.259, 13.145], [-7.036, 1.296, 13.145], [-9.63, 2.334, 13.145], [-12.225, 3.371, 13.145], [-14.82, 4.408, 13.145], [-0.748, 1.815, 13.145], [-3.343, 2.852, 13.145], [-5.938, 3.889, 13.145], [-8.533, 4.926, 13.145], [-11.127, 5.964, 13.145], [-13.722, 7.001, 13.145], [-2.245, 5.445, 13.145], [-4.84, 6.482, 13.145], [-7.435, 7.519, 13.145], [-9.281, 6.741, 11.101], [-11.876, 7.778, 11.101], [-14.471, 8.816, 11.101], [-15.568, 6.223, 11.101], [-2.994, 7.26, 11.101], [-5.589, 8.297, 11.101], [-8.183, 9.334, 11.101], [-8.882, 0.519, 11.101], [-11.477, 1.556, 11.101], [-14.072, 2.593, 11.101], [0.0, 0.0, 11.101], [-2.595, 1.037, 11.101], [-5.19, 2.074, 11.101], [-7.784, 3.111, 11.101], [-10.379, 4.148, 11.101], [-12.974, 5.186, 11.101], [-1.497, 3.63, 11.101], [-4.092, 4.667, 11.101], [-6.686, 5.704, 11.101], [-8.533, 4.926, 9.044], [-11.127, 5.964, 9.044], [-13.722, 7.001, 9.044], [-14.82, 4.408, 9.044], [-2.245, 5.445, 9.044], [-4.84, 6.482, 9.044], [-7.435, 7.519, 9.044], [-10.03, 8.556, 9.044], [-12.624, 9.593, 9.044], [-13.323, 0.778, 9.044], [-16.317, 8.038, 9.044], [-3.742, 9.075, 9.044], [-4.441, 0.259, 9.044], [-7.036, 1.296, 9.044], [-9.63, 2.334, 9.044], [-12.225, 3.371, 9.044], [-0.748, 1.815, 9.044], [-3.343, 2.852, 9.044], [-5.938, 3.889, 9.044], [-7.784, 3.111, 7.0], [-10.379, 4.148, 7.0], [-12.974, 5.186, 7.0], [-14.072, 2.593, 7.0], [-1.497, 3.63, 7.0], [-4.092, 4.667, 7.0], [-6.686, 5.704, 7.0], [-9.281, 6.741, 7.0], [-11.876, 7.778, 7.0], [-14.471, 8.816, 7.0], [-15.568, 6.223, 7.0], [-2.994, 7.26, 7.0], [-5.589, 8.297, 7.0], [-8.183, 9.334, 7.0], [-8.882, 0.519, 7.0], [-11.477, 1.556, 7.0], [0.0, 0.0, 7.0], [-2.595, 1.037, 7.0], [-5.19, 2.074, 7.0]]}, "structure_after_dft": {"cell_A": [[-1.896, 9.853, 0.0], [-15.169, 0.0, 0.0], [0.0, 0.0, 28.03]], "symbols": ["Zr", "Se", "Se", "Zr", "Se", "Se", "Zr", "Se", "Se", "Zr", "Se", "Se", "Zr", "Se", "Se", "Zr", "Se", "Se", "Zr", "Se", "Se", "Zr", "Se", "Se", "Zr", "Se", "Se", "Zr", "Se", "Se", "Zr", "Se", "Se", "Zr", "Se", "Se", "Al", "Al", "Al", "Al", "Al", "Al", "Al", "Al", "Al", "Al", "Al", "Al", "Al", "Al", "Al", "Al", "Al", "Al", "Al", "Al", "Al", "Al", "Al", "Al", "Al", "Al", "Al", "Al", "Al", "Al", "Al", "Al", "Al", "Al", "Al", "Al", "Al", "Al", "Al", "Al", "Al", "Al", "Al", "Al", "Al", "Al", "Al", "Al", "Al", "Al", "Al", "Al", "Al", "Al", "Al", "Al", "Al", "Al", "Al", "Al", "Al", "Al", "Al", "Al", "Al", "Al", "Al", "Al", "Al", "Al", "Al", "Al", "Al", "Al", "Al", "Al", "Al", "Al", "Al", "Al", "Al", "Al", "Al", "Al", "Al", "Al", "Al", "Al", "Al", "Al", "Al", "Al", "Al", "Al", "Al"], "positions_A": [[-18.41, 6.101, 19.53], [-18.404, 8.286, 21.08], [-16.499, 7.159, 17.907], [-20.312, 9.39, 19.545], [-20.302, 11.579, 21.086], [-18.418, 10.467, 17.905], [-22.209, 12.664, 19.539], [-22.2, 14.855, 21.083], [-20.327, 13.774, 17.906], [-14.6, 6.066, 19.522], [-14.635, 8.252, 21.09], [-12.678, 7.185, 17.934], [-16.499, 9.358, 19.518], [-16.528, 11.546, 21.081], [-14.576, 10.448, 17.943], [-18.403, 12.657, 19.522], [-18.411, 14.846, 21.07], [-16.482, 13.714, 17.925], [-10.822, 6.082, 19.579], [-10.808, 8.272, 21.116], [-8.948, 7.165, 17.922], [-12.72, 9.353, 19.577], [-12.715, 11.552, 21.114], [-10.828, 10.459, 17.939], [-14.61, 12.63, 19.555], [-14.626, 14.829, 21.099], [-12.701, 13.751, 17.938], [-7.03, 6.084, 19.533], [-7.027, 8.268, 21.093], [-5.153, 7.212, 17.919], [-8.915, 9.371, 19.557], [-8.917, 11.552, 21.109], [-7.048, 10.472, 17.934], [-10.81, 12.658, 19.577], [-10.808, 14.843, 21.112], [-8.952, 13.731, 17.92], [-8.88, 0.518, 15.223], [-11.492, 1.544, 15.066], [-14.081, 2.594, 15.11], [0.004, 0.003, 15.089], [-2.597, 1.044, 15.107], [-5.178, 2.062, 15.086], [-7.765, 3.124, 15.127], [-10.399, 4.137, 15.211], [-12.996, 5.182, 15.052], [-15.577, 6.229, 15.125], [-1.489, 3.637, 15.056], [-4.088, 4.662, 15.155], [-6.661, 5.697, 15.047], [-9.263, 6.75, 15.197], [-11.896, 7.761, 15.142], [-14.488, 8.816, 15.071], [-2.997, 7.269, 15.062], [-5.587, 8.286, 15.145], [-8.162, 9.334, 15.056], [-10.03, 8.556, 13.077], [-12.624, 9.593, 13.077], [-13.323, 0.778, 13.077], [-16.317, 8.038, 13.077], [-3.742, 9.075, 13.077], [-4.441, 0.259, 13.077], [-7.036, 1.296, 13.077], [-9.63, 2.334, 13.077], [-12.225, 3.371, 13.077], [-14.82, 4.408, 13.077], [-0.748, 1.815, 13.077], [-3.343, 2.852, 13.077], [-5.938, 3.889, 13.077], [-8.533, 4.926, 13.077], [-11.127, 5.964, 13.077], [-13.722, 7.001, 13.077], [-2.245, 5.445, 13.077], [-4.84, 6.482, 13.077], [-7.435, 7.519, 13.077], [-9.281, 6.741, 11.045], [-11.876, 7.778, 11.045], [-14.471, 8.816, 11.045], [-15.568, 6.223, 11.045], [-2.994, 7.26, 11.045], [-5.589, 8.297, 11.045], [-8.183, 9.334, 11.045], [-8.882, 0.519, 11.045], [-11.477, 1.556, 11.045], [-14.072, 2.593, 11.045], [0.0, 0.0, 11.045], [-2.595, 1.037, 11.045], [-5.19, 2.074, 11.045], [-7.784, 3.111, 11.045], [-10.379, 4.148, 11.045], [-12.974, 5.186, 11.045], [-1.497, 3.63, 11.045], [-4.092, 4.667, 11.045], [-6.686, 5.704, 11.045], [-8.533, 4.926, 9.019], [-11.127, 5.964, 9.019], [-13.722, 7.001, 9.019], [-14.82, 4.408, 9.019], [-2.245, 5.445, 9.019], [-4.84, 6.482, 9.019], [-7.435, 7.519, 9.019], [-10.03, 8.556, 9.019], [-12.624, 9.593, 9.019], [-13.323, 0.778, 9.019], [-16.317, 8.038, 9.019], [-3.742, 9.075, 9.019], [-4.441, 0.259, 9.019], [-7.036, 1.296, 9.019], [-9.63, 2.334, 9.019], [-12.225, 3.371, 9.019], [-0.748, 1.815, 9.019], [-3.343, 2.852, 9.019], [-5.938, 3.889, 9.019], [-7.784, 3.111, 6.983], [-10.379, 4.148, 6.983], [-12.974, 5.186, 6.983], [-14.072, 2.593, 6.983], [-1.497, 3.63, 6.983], [-4.092, 4.667, 6.983], [-6.686, 5.704, 6.983], [-9.281, 6.741, 6.983], [-11.876, 7.778, 6.983], [-14.471, 8.816, 6.983], [-15.568, 6.223, 6.983], [-2.994, 7.26, 6.983], [-5.589, 8.297, 6.983], [-8.183, 9.334, 6.983], [-8.882, 0.519, 6.983], [-11.477, 1.556, 6.983], [0.0, 0.0, 6.983], [-2.595, 1.037, 6.983], [-5.19, 2.074, 6.983]]}}, {"contact_thickness": "6 planes", "contact_strains": [0.0052, -0.0163], "area_A2": 149.46, "weight": 0.5, "values": {"electron_barrier_eV": 0.25, "hole_barrier_eV": 0.792, "work_function_of_slab_underside_eV": 4.366, "vacuum_level_change_on_adding_sheet_eV": 0.718, "rigid_work_of_separation_J_per_m2": 0.504, "spacing_between_outer_planes_A": 2.796}, "largest_force_eV_per_A": 0.03, "structure_from_learned_potential": {"cell_A": [[-1.896, 9.853, 0.0], [-15.169, 0.0, 0.0], [0.0, 0.0, 30.046]], "symbols": ["Zr", "Se", "Se", "Zr", "Se", "Se", "Zr", "Se", "Se", "Zr", "Se", "Se", "Zr", "Se", "Se", "Zr", "Se", "Se", "Zr", "Se", "Se", "Zr", "Se", "Se", "Zr", "Se", "Se", "Zr", "Se", "Se", "Zr", "Se", "Se", "Zr", "Se", "Se", "Al", "Al", "Al", "Al", "Al", "Al", "Al", "Al", "Al", "Al", "Al", "Al", "Al", "Al", "Al", "Al", "Al", "Al", "Al", "Al", "Al", "Al", "Al", "Al", "Al", "Al", "Al", "Al", "Al", "Al", "Al", "Al", "Al", "Al", "Al", "Al", "Al", "Al", "Al", "Al", "Al", "Al", "Al", "Al", "Al", "Al", "Al", "Al", "Al", "Al", "Al", "Al", "Al", "Al", "Al", "Al", "Al", "Al", "Al", "Al", "Al", "Al", "Al", "Al", "Al", "Al", "Al", "Al", "Al", "Al", "Al", "Al", "Al", "Al", "Al", "Al", "Al", "Al", "Al", "Al", "Al", "Al", "Al", "Al", "Al", "Al", "Al", "Al", "Al", "Al", "Al", "Al", "Al", "Al", "Al", "Al", "Al", "Al", "Al", "Al", "Al", "Al", "Al", "Al", "Al", "Al", "Al", "Al", "Al", "Al", "Al", "Al", "Al", "Al"], "positions_A": [[-18.41, 6.1, 21.417], [-18.398, 8.291, 22.956], [-16.501, 7.14, 19.758], [-20.312, 9.394, 21.421], [-20.293, 11.579, 22.97], [-18.413, 10.463, 19.746], [-22.204, 12.665, 21.425], [-22.179, 14.853, 22.985], [-20.316, 13.777, 19.769], [-14.604, 6.048, 21.413], [-14.643, 8.235, 22.983], [-12.662, 7.181, 19.832], [-16.5, 9.343, 21.388], [-16.531, 11.523, 22.97], [-14.549, 10.436, 19.811], [-18.404, 12.641, 21.4], [-18.406, 14.835, 22.954], [-16.467, 13.692, 19.794], [-10.816, 6.094, 21.509], [-10.801, 8.282, 23.046], [-8.938, 7.181, 19.856], [-12.724, 9.354, 21.502], [-12.71, 11.554, 23.037], [-10.819, 10.468, 19.887], [-14.615, 12.614, 21.472], [-14.63, 14.822, 23.008], [-12.693, 13.753, 19.871], [-7.02, 6.091, 21.454], [-6.999, 8.28, 23.009], [-5.16, 7.211, 19.793], [-8.899, 9.385, 21.485], [-8.892, 11.571, 23.03], [-7.064, 10.476, 19.791], [-10.799, 12.673, 21.502], [-10.794, 14.856, 23.043], [-8.952, 13.75, 19.808], [-8.88, 0.518, 17.254], [-11.502, 1.562, 17.133], [-14.085, 2.617, 17.203], [0.013, 0.018, 17.175], [-2.592, 1.031, 17.182], [-5.155, 2.055, 17.17], [-7.76, 3.11, 17.185], [-10.378, 4.146, 17.246], [-12.991, 5.194, 17.103], [-15.552, 6.235, 17.21], [-1.497, 3.643, 17.128], [-4.097, 4.666, 17.22], [-6.664, 5.69, 17.124], [-9.276, 6.746, 17.231], [-11.9, 7.777, 17.201], [-14.497, 8.833, 17.142], [-2.983, 7.263, 17.129], [-5.573, 8.276, 17.22], [-8.156, 9.33, 17.131], [-10.03, 8.556, 15.15], [-12.624, 9.593, 15.15], [-13.323, 0.778, 15.15], [-16.317, 8.038, 15.15], [-3.742, 9.075, 15.15], [-4.441, 0.259, 15.15], [-7.036, 1.296, 15.15], [-9.63, 2.334, 15.15], [-12.225, 3.371, 15.15], [-14.82, 4.408, 15.15], [-0.748, 1.815, 15.15], [-3.343, 2.852, 15.15], [-5.938, 3.889, 15.15], [-8.533, 4.926, 15.15], [-11.127, 5.964, 15.15], [-13.722, 7.001, 15.15], [-2.245, 5.445, 15.15], [-4.84, 6.482, 15.15], [-7.435, 7.519, 15.15], [-9.281, 6.741, 13.123], [-11.876, 7.778, 13.123], [-14.471, 8.816, 13.123], [-15.568, 6.223, 13.123], [-2.994, 7.26, 13.123], [-5.589, 8.297, 13.123], [-8.183, 9.334, 13.123], [-8.882, 0.519, 13.123], [-11.477, 1.556, 13.123], [-14.072, 2.593, 13.123], [0.0, 0.0, 13.123], [-2.595, 1.037, 13.123], [-5.19, 2.074, 13.123], [-7.784, 3.111, 13.123], [-10.379, 4.148, 13.123], [-12.974, 5.186, 13.123], [-1.497, 3.63, 13.123], [-4.092, 4.667, 13.123], [-6.686, 5.704, 13.123], [-8.533, 4.926, 11.078], [-11.127, 5.964, 11.078], [-13.722, 7.001, 11.078], [-14.82, 4.408, 11.078], [-2.245, 5.445, 11.078], [-4.84, 6.482, 11.078], [-7.435, 7.519, 11.078], [-10.03, 8.556, 11.078], [-12.624, 9.593, 11.078], [-13.323, 0.778, 11.078], [-16.317, 8.038, 11.078], [-3.742, 9.075, 11.078], [-4.441, 0.259, 11.078], [-7.036, 1.296, 11.078], [-9.63, 2.334, 11.078], [-12.225, 3.371, 11.078], [-0.748, 1.815, 11.078], [-3.343, 2.852, 11.078], [-5.938, 3.889, 11.078], [-7.784, 3.111, 9.042], [-10.379, 4.148, 9.042], [-12.974, 5.186, 9.042], [-14.072, 2.593, 9.042], [-1.497, 3.63, 9.042], [-4.092, 4.667, 9.042], [-6.686, 5.704, 9.042], [-9.281, 6.741, 9.042], [-11.876, 7.778, 9.042], [-14.471, 8.816, 9.042], [-15.568, 6.223, 9.042], [-2.994, 7.26, 9.042], [-5.589, 8.297, 9.042], [-8.183, 9.334, 9.042], [-8.882, 0.519, 9.042], [-11.477, 1.556, 9.042], [0.0, 0.0, 9.042], [-2.595, 1.037, 9.042], [-5.19, 2.074, 9.042], [-7.036, 1.296, 7.0], [-9.63, 2.334, 7.0], [-12.225, 3.371, 7.0], [-13.323, 0.778, 7.0], [-0.748, 1.815, 7.0], [-3.343, 2.852, 7.0], [-5.938, 3.889, 7.0], [-8.533, 4.926, 7.0], [-11.127, 5.964, 7.0], [-13.722, 7.001, 7.0], [-14.82, 4.408, 7.0], [-2.245, 5.445, 7.0], [-4.84, 6.482, 7.0], [-7.435, 7.519, 7.0], [-10.03, 8.556, 7.0], [-12.624, 9.593, 7.0], [-16.317, 8.038, 7.0], [-3.742, 9.075, 7.0], [-4.441, 0.259, 7.0]]}, "structure_after_dft": {"cell_A": [[-1.896, 9.853, 0.0], [-15.169, 0.0, 0.0], [0.0, 0.0, 30.046]], "symbols": ["Zr", "Se", "Se", "Zr", "Se", "Se", "Zr", "Se", "Se", "Zr", "Se", "Se", "Zr", "Se", "Se", "Zr", "Se", "Se", "Zr", "Se", "Se", "Zr", "Se", "Se", "Zr", "Se", "Se", "Zr", "Se", "Se", "Zr", "Se", "Se", "Zr", "Se", "Se", "Al", "Al", "Al", "Al", "Al", "Al", "Al", "Al", "Al", "Al", "Al", "Al", "Al", "Al", "Al", "Al", "Al", "Al", "Al", "Al", "Al", "Al", "Al", "Al", "Al", "Al", "Al", "Al", "Al", "Al", "Al", "Al", "Al", "Al", "Al", "Al", "Al", "Al", "Al", "Al", "Al", "Al", "Al", "Al", "Al", "Al", "Al", "Al", "Al", "Al", "Al", "Al", "Al", "Al", "Al", "Al", "Al", "Al", "Al", "Al", "Al", "Al", "Al", "Al", "Al", "Al", "Al", "Al", "Al", "Al", "Al", "Al", "Al", "Al", "Al", "Al", "Al", "Al", "Al", "Al", "Al", "Al", "Al", "Al", "Al", "Al", "Al", "Al", "Al", "Al", "Al", "Al", "Al", "Al", "Al", "Al", "Al", "Al", "Al", "Al", "Al", "Al", "Al", "Al", "Al", "Al", "Al", "Al", "Al", "Al", "Al", "Al", "Al", "Al"], "positions_A": [[-18.413, 6.096, 21.516], [-18.399, 8.283, 23.061], [-16.5, 7.155, 19.886], [-20.313, 9.386, 21.531], [-20.298, 11.575, 23.072], [-18.42, 10.466, 19.884], [-22.208, 12.662, 21.529], [-22.195, 14.852, 23.074], [-20.327, 13.772, 19.889], [-14.601, 6.064, 21.503], [-14.633, 8.25, 23.069], [-12.675, 7.186, 19.918], [-16.502, 9.356, 21.496], [-16.524, 11.542, 23.061], [-14.573, 10.447, 19.922], [-18.406, 12.653, 21.504], [-18.405, 14.842, 23.052], [-16.482, 13.712, 19.905], [-10.816, 6.086, 21.57], [-10.808, 8.272, 23.105], [-8.942, 7.169, 19.918], [-12.718, 9.355, 21.564], [-12.715, 11.552, 23.099], [-10.823, 10.462, 19.933], [-14.61, 12.629, 21.539], [-14.625, 14.828, 23.081], [-12.696, 13.754, 19.928], [-7.026, 6.085, 21.526], [-7.022, 8.268, 23.087], [-5.154, 7.21, 19.904], [-8.909, 9.373, 21.549], [-8.913, 11.552, 23.102], [-7.047, 10.473, 19.918], [-10.805, 12.661, 21.568], [-10.806, 14.843, 23.105], [-8.948, 13.735, 19.912], [-8.878, 0.522, 17.224], [-11.493, 1.546, 17.066], [-14.083, 2.597, 17.114], [0.005, 0.007, 17.091], [-2.593, 1.038, 17.111], [-5.177, 2.058, 17.089], [-7.766, 3.125, 17.132], [-10.394, 4.141, 17.21], [-12.996, 5.183, 17.05], [-15.577, 6.232, 17.127], [-1.489, 3.638, 17.058], [-4.084, 4.656, 17.155], [-6.664, 5.697, 17.049], [-9.263, 6.751, 17.199], [-11.893, 7.764, 17.142], [-14.488, 8.817, 17.071], [-2.995, 7.268, 17.064], [-5.583, 8.28, 17.147], [-8.166, 9.335, 17.06], [-10.03, 8.556, 15.087], [-12.624, 9.593, 15.087], [-13.323, 0.778, 15.087], [-16.317, 8.038, 15.087], [-3.742, 9.075, 15.087], [-4.441, 0.259, 15.087], [-7.036, 1.296, 15.087], [-9.63, 2.334, 15.087], [-12.225, 3.371, 15.087], [-14.82, 4.408, 15.087], [-0.748, 1.815, 15.087], [-3.343, 2.852, 15.087], [-5.938, 3.889, 15.087], [-8.533, 4.926, 15.087], [-11.127, 5.964, 15.087], [-13.722, 7.001, 15.087], [-2.245, 5.445, 15.087], [-4.84, 6.482, 15.087], [-7.435, 7.519, 15.087], [-9.281, 6.741, 13.065], [-11.876, 7.778, 13.065], [-14.471, 8.816, 13.065], [-15.568, 6.223, 13.065], [-2.994, 7.26, 13.065], [-5.589, 8.297, 13.065], [-8.183, 9.334, 13.065], [-8.882, 0.519, 13.065], [-11.477, 1.556, 13.065], [-14.072, 2.593, 13.065], [0.0, 0.0, 13.065], [-2.595, 1.037, 13.065], [-5.19, 2.074, 13.065], [-7.784, 3.111, 13.065], [-10.379, 4.148, 13.065], [-12.974, 5.186, 13.065], [-1.497, 3.63, 13.065], [-4.092, 4.667, 13.065], [-6.686, 5.704, 13.065], [-8.533, 4.926, 11.062], [-11.127, 5.964, 11.062], [-13.722, 7.001, 11.062], [-14.82, 4.408, 11.062], [-2.245, 5.445, 11.062], [-4.84, 6.482, 11.062], [-7.435, 7.519, 11.062], [-10.03, 8.556, 11.062], [-12.624, 9.593, 11.062], [-13.323, 0.778, 11.062], [-16.317, 8.038, 11.062], [-3.742, 9.075, 11.062], [-4.441, 0.259, 11.062], [-7.036, 1.296, 11.062], [-9.63, 2.334, 11.062], [-12.225, 3.371, 11.062], [-0.748, 1.815, 11.062], [-3.343, 2.852, 11.062], [-5.938, 3.889, 11.062], [-7.784, 3.111, 9.046], [-10.379, 4.148, 9.046], [-12.974, 5.186, 9.046], [-14.072, 2.593, 9.046], [-1.497, 3.63, 9.046], [-4.092, 4.667, 9.046], [-6.686, 5.704, 9.046], [-9.281, 6.741, 9.046], [-11.876, 7.778, 9.046], [-14.471, 8.816, 9.046], [-15.568, 6.223, 9.046], [-2.994, 7.26, 9.046], [-5.589, 8.297, 9.046], [-8.183, 9.334, 9.046], [-8.882, 0.519, 9.046], [-11.477, 1.556, 9.046], [0.0, 0.0, 9.046], [-2.595, 1.037, 9.046], [-5.19, 2.074, 9.046], [-7.036, 1.296, 7.019], [-9.63, 2.334, 7.019], [-12.225, 3.371, 7.019], [-13.323, 0.778, 7.019], [-0.748, 1.815, 7.019], [-3.343, 2.852, 7.019], [-5.938, 3.889, 7.019], [-8.533, 4.926, 7.019], [-11.127, 5.964, 7.019], [-13.722, 7.001, 7.019], [-14.82, 4.408, 7.019], [-2.245, 5.445, 7.019], [-4.84, 6.482, 7.019], [-7.435, 7.519, 7.019], [-10.03, 8.556, 7.019], [-12.624, 9.593, 7.019], [-16.317, 8.038, 7.019], [-3.742, 9.075, 7.019], [-4.441, 0.259, 7.019]]}}], "notes_on_the_results": {"known_limit": "For monolayer ZrSe₂ on Al(100), the barriers depend on where in the sheet its HSE06 edges are lined up. If r²SCAN+rVV10's potential is read at the face that is away from the contact, in place of the innermost atoms, the electron barrier is about 0.15 eV lower, and the hole barrier as much higher, which is 14% of the sheet's gap. Which reading is the better is untested here, so that is an uncertainty, and not a correction. Both come from the same runs of our DFT code, and differ because the contact doesn't shift the potential evenly through the sheet.", "notes": ["in the slab's own method the sheet's conduction edge lies at +0.08 eV from the Fermi level, so with 0.1 eV of smearing electrons enter that band and hold the Fermi level there; the electron barrier uses HSE06's edge with its spin–orbit shift, which lies at +0.18 eV from that one"]}, "run_times": ["starting structure from the learned potential PET-MAD, 2 runs (131 to 150 atoms): 63 to 66 s each on 16 vCPUs (AMD EPYC).", "r²SCAN+rVV10 relaxation in our DFT code, 2 runs (131 to 150 atoms): 393 to 490 s each on 60 vCPUs (AMD EPYC, Intel Xeon).", "r²SCAN+rVV10 single point in our DFT code, 2 runs (131 to 150 atoms): 130 to 170 s each on 60 vCPUs (AMD EPYC).", "r²SCAN+rVV10 single points on the whole and its two parts in our DFT code, 2 runs (131 to 150 atoms): 141 to 167 s each on 60 vCPUs (Intel Xeon)."]}